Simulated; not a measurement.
{"formula": "Hf5Ir6Zn", "space_group": "Immm", "property": "optical response and colour of a metal", "method": {"name": "r²SCAN", "program": "dft", "known_error": "In our tests on 21 metals, its reflectance near 633 nm missed the measured one by 4 percentage points in the median, but by 19 to 28 in copper, TiN and AuAl₂, and in an earlier test by 38 in VN."}, "notes": ["The spectrum is that of independent particles, without local fields or spin–orbit coupling. The free electrons' damping isn't calculated, but taken as 0.1 eV. The transitions between bands are smeared by 0.1 eV, and their lifetimes, which would smooth peaks and dips, are left out.", "A reflectance is a flat surface's at normal incidence, and the colour is that of its mirror reflection in daylight. They and ε are means over polarisations. The film is free-standing and has that mean ε, and the sunlight is AM1.5G. The sphere is far smaller than the wavelength, and a value for a range is a mean over photon energy.", "The lowest plasmon is taken as the first energy at which ε₁ rises through zero with an ε₂ under 2, or under 5 if that zero is sharp. The strongest peak of energy loss can lie far higher. Over 8 eV ε₁ often grazes zero, so the plasmon can be many eV wide, and another zero could have counted. Its energy hasn't been tested against measurement."], "values": {"unscreened_plasma_energy_of_free_electrons_eV": 4.61, "least_unscreened_plasma_energy_over_polarisations_eV": 2.44, "polarisation_of_plasmon_and_onset": "along b", "lowest_plasmon_eV": 18.78, "interband_onset_eV": null, "reflectance_percent": {"450 nm": 45, "550 nm": 48, "633 nm": 51, "650 nm": 53}, "permittivity_at_633_nm": {"ε1": 5.9, "ε2": 20}, "interband_ε2": {"0.5 eV": 25, "0.75 eV": 22, "1 eV": 24, "1.25 eV": 22, "1.5 eV": 22, "2 eV": 19, "3 eV": 17, "5 eV": 14}, "colour_CIELAB": {"L*": 75, "a*": 1, "b*": 3, "C*": 3}, "sunlight_absorbed_by_an_opaque_piece_percent": 44, "daylight_through_a_10_nm_film_percent": 23, "width_of_hyperbolic_range_eV": 0.08, "absorption_of_a_small_sphere_in_water_um2_per_um3": {"400 to 700 nm": 13, "700 to 1350 nm": 4.4}, "mean_interband_ε2_from_800_to_2500_nm": 23}, "structure": {"cell": {"a": 4.312, "b": 7.192, "c": 12.977}, "sites": [["Hf", "2a", 0, 0, 0], ["Hf", "4i", 0, 0, 0.3465], ["Hf", "4j", 0.5, 0, 0.1712], ["Ir", "4h", 0, 0.2595, 0.5], ["Ir", "8l", 0, 0.2479, 0.1675], ["Zn", "2d", 0.5, 0, 0.5]], "relaxed_in": "r²SCAN", "starting_structure": "a calculated one from the Alexandria database"}, "ground_state": {"method": "r²SCAN", "program": "dft", "energy_above_hull_meV_per_atom": 50, "magnetic_order": "none"}, "notes_on_the_results": {"notes": ["The free electrons' plasma energy is 4.61 eV (2.5 along a, 7.2 along b and 2.4 along c). The plasmon is given for light polarised along b, where the crystal conducts best. That polarisation's ε₁ first rises through zero at 2.12 eV, but with an ε₂ of 8.3 that is too damped to count as a plasmon. The lowest zero that is sharp, or has little loss, is the plasmon at 18.78 eV.", "For light polarised along b, the ε₂ of the transitions between bands is already over 1 at 0.3 eV, the lowest energy that is looked at, so no onset is given. A clear window, in which it stays under 1 just above the plasmon, is looked for only where the plasmon lies under 5 eV.", "At 633 nm, by axis, ε is 9.8 + 26i along a, −2.6 + 8.6i along b and 10 + 26i along c. Depending on the polarisation, it reflects 53% along a, 47% along b and 53% along c, a contrast of 6 points.", "The absorption of a small sphere of it in water has no strong, clear peak between 0.5 and 5 eV, but rises to 37 μm² per μm³ by 5 eV. The sphere's plasmon needs ε₁ near −3.5 and a small ε₂.", "From 0.79 eV to 0.87 eV the crystal is hyperbolic: ε₁ is negative for one polarisation and positive for another, and in both larger in size than ε₂. The loss matters least at 0.84 eV, where ε is 27 + 26i along a, −65 + 25i along b and 25 + 27i along c. Its lower end is set by the positive ε₁, and just beyond it ε is 24 + 24i along a. Its upper end is set by the positive ε₁, and just beyond it ε is 27 + 28i along a."]}, "run_times": {"this_property": ["r²SCAN single point with independent-particle optics (12 atoms, 288 k-points, 144-point k-mesh for the optics, 239 bands, k·p interpolation between the k-points): 4.8 min on 4 vCPUs (Intel Xeon)."]}}